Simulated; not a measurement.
{"formula": "C", "space_group": "Fd-3m", "property": "point defect", "of": {"defect": "interstitial F"}, "method": {"name": "r²SCAN supercell at one k-point, searched from several starting structures in PBEsol, corrected for its size, and set against HSE06's band edges, with the energies of the states that are stable or nearly so from a larger supercell of 280 atoms", "program": "VASP 6.6.1, with our DFT code for the band edges and the permittivity, and pydefect 0.10.1 for the correction", "known_error": "This sort of defect wasn't checked systematically, but donors' levels deeper than 0.1 eV were 0.4 eV from measured ones on average, and anion vacancies' 0.6 eV; formation energies were 0.5 eV off for Schottky and Frenkel pairs, nearly all in halides, and a like calculation of neutral oxygen vacancies was 0.8 eV off; those tests had no larger supercell."}, "notes": ["Charges from +1 to −1 were calculated, in a supercell of 128 atoms whose images lie 10.1 Å apart. There, at one mean-value k-point, away from Γ, VASP relaxed seven defect structures with PBEsol, and then, with r²SCAN, the best at each charge that the defect held. A relaxation stops, often at its first step in the second functional, once it is predicted to gain under 4 meV more in the first or 8 meV in the second, and that gain is counted. One that runs out of steps may have up to 50 meV left. The size correction (after Kumagai and Oba) uses a static permittivity of 5.8.", "The remaining notes are on the crystal's structure and ground state.", "A real form can lie above another if it is made at high pressure or temperature. DFT can also misrank two forms, as r²SCAN puts rutile above anatase, and hcp Co above bcc.", "The gap in r²SCAN is typically 20 to 30% too narrow, by our tests."], "caution": "Some of these results are doubtful; see the notes after them.", "values": {"host_band_gap_eV": 5.3, "stable_charges": [1, 0], "transition_levels": [{"charges": "+1/0", "above_valence_band_eV": 3.4, "below_conduction_band_eV": 1.91}], "formation_energy_with_fermi_level_at_valence_band_top_eV": {"+1": 10.59, "0": 13.98}, "formation_energy_with_fermi_level_in_mid_gap_eV": 13.24, "growth_for_these_energies": {"favours_the_defect": "most", "chemical_potentials_from_elements_at_0_K_eV": {"F": -2.51}, "in_equilibrium_with": ["the phases into which the crystal would decompose, in its place", "elemental C", "solid CF₄ from the Materials Project"]}, "unpaired_electrons": {"+1": 0, "0": 1}}, "structure": {"origin_choice": 2, "cell": {"a": 3.56}, "sites": [["C", "8a", 0.125, 0.125, 0.125]], "relaxed_in": "r²SCAN", "starting_structure": "a measured one from the Crystallography Open Database"}, "ground_state": {"method": "r²SCAN", "program": "our DFT code", "energy_above_hull_meV_per_atom": 113, "magnetic_order": "none"}, "notes_on_the_results": {"notes": ["Aligned by the mean electrostatic potential, HSE06's valence-band top lies 0.60 eV below r²SCAN's, and its conduction-band bottom 0.38 eV above r²SCAN's, whose gap is 4.32 eV with the supercell's settings. Unless it is said below, a deep level stays put while those edges move, so its depth changes by that edge's shift.", "With r²SCAN, VASP also relaxed the states that are stable or nearly so in a larger supercell, of 280 atoms whose images lie 12.8 Å apart, and corrected them likewise. That changed their energies by −0.10 eV at +1 and −0.52 eV at 0. The results include those changes, while the structures and any other state's energy are the first cell's. Counting from the valence-band top, the first cell alone gave (+1/0) at 3.82 eV. A still larger cell might move (+1/0) by up to as much again, either way.", "At a charge of 0, with one unpaired electron and 66% of the atoms' spin on two C, it has 2 C at 1.41 Å. At a charge of +1, it has 2 C at 1.34 Å.", "These energies put the crystal 113 meV per atom above its competing phases of other formulas, so it is taken as level with them, which narrows the chemical potentials' range or fixes them. From its element at 0 K, whatever else that would form, it costs 2.51 eV less.", "With the Fermi level at the valence-band top, the formation energy is 21.29 eV at a charge of −1. By these runs that charge is never stable, and in a larger cell the defect may not keep it.", "F₂ is taken as no richer than at 1000 K and 1 bar, and all else is at 0 K. No growth is in equilibrium with so unstable a crystal. Its own atoms' chemical potentials are on average 0.11 eV higher than those that are used, and one element's may be many times that, which would shift the formation energies, but not the levels.", "Each charge's spin was chosen at a k-point that splits degenerate levels, and in PBEsol unless another came close there, so a higher one may be the true one. Only its likeliest places were calculated, so a lower one may have been missed. At a charge of 0 the larger supercell changed the energy by far more than is usual, so the two cells may have relaxed to different structures, and the energies and levels there are less sure. Only the nearest neighbours are listed, so longer bonds may be left out. HSE06 often makes so wide a gap too narrow, by a few tenths of an eV or, in the widest, by over 2 eV, so levels may lie further from one edge or both than is given, and one just inside the true gap may be missed. The edges' error also passes into the formation energies of charged states, and of those with a shallow or localised carrier.", "The functionals r²SCAN, HSE06 and DD-RSH-CAM agree that this defect can turn positive (a donor level), and that it is stable at a charge of +1 and 0. A level counts here however deep it is, and needn't dope the crystal. The one level that can be compared is (+1/0): r²SCAN, HSE06 and DD-RSH-CAM put it 64%, 68% and 68% of the way up their gaps, and differ by 4% of the gap. These results aren't independent: each hybrid starts from r²SCAN's structures and spins and tries no other charge, and r²SCAN takes HSE06's band edges.", "Across a series of dopants between the atoms in this crystal, r²SCAN, HSE06 and DD-RSH-CAM mostly agree on the trend of the levels that all three give as values. Among 16 dopants, 144 pairs of those levels have the same charges and lie at least 5% of the gap apart in some functional, and all three put 138 of these pairs in the same order. That leaves out any level that one of them doesn't settle, on which they may agree less. On whether a dopant can turn positive, negative, both or neither anywhere in the gap, they agree for 16 of the 16 whose stable charges all three give.", "The remaining notes are on the crystal's structure and ground state.", "Another structure of this formula, a measured one (COD 1200018) in space group R-3m, whose strongest bonds, judged by their lengths, form layers, lies 113 meV per atom below the crystal."]}, "run_times": {"this_property": ["Our DFT code, r²SCAN single point (2 atoms, 9×9×9 k-mesh): 3 s on 4 vCPUs (AMD EPYC).", "Our DFT code, HSE06 single point with band energies (2 atoms, 432 k-points, bands at 2 k-points): 3 s on 16 vCPUs (Intel Xeon).", "Our DFT code, r²SCAN single point with band energies (2 atoms, 12×12×12 k-mesh, bands at 4 k-points): 2 s on 4 vCPUs (AMD EPYC).", "Our DFT code, r²SCAN DFPT Γ-point phonons, permittivity and Born charges with their ground state (2 atoms, 9×9×9 k-mesh, further k-points of its own for the field's response): 4 s on 4 vCPUs (AMD EPYC).", "pydefect, finite-size charge corrections, 8 runs: 2 to 4 s each on 4 vCPUs (AMD EPYC), summing to 21 s.", "Its runs, timed or not, include those on the perfect crystal, and any on an element, but not those behind its hull of competing phases."]}}